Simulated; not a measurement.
{"formula": "Y2RhSi2", "space_group": "C2/m", "property": "Bader charges", "method": {"name": "r²SCAN, with Bader's analysis of the density", "program": "our DFT code", "known_error": "In our tests on over 100 crystals, our DFT code's and VASP's mean charges of an element differed by 0.01 e in the median, and by about 0.3 e at most, in perchlorates, where our DFT code's match a calculation with all the electrons."}, "notes": ["Sites are numbered by element in the order of the structure's list, and are given only where an element's atoms differ by 0.05 e or more.", "A Bader charge is not an oxidation state: in a salt it's usually smaller, and in an alloy it also counts how the atoms share the space.", "Our own script averages the atoms' charges, and gives any maximum of the density on a bond between two like atoms of a non-metal or metalloid to those atoms.", "Electrons between the atoms, as in an electride, count as an atom's unless the density has a maximum there.", "The remaining notes are on the crystal's structure and ground state.", "r²SCAN can give a metal moments that are too large, or that the real one lacks, and can choose the wrong order."], "structure": {"cell": {"a": 10.628, "b": 4.199, "c": 10.064, "beta": 119.04}, "sites": [["Y", "4i", 0.0031, 0, 0.1776], ["Y", "4i", 0.1861, 0, 0.6043], ["Rh", "4i", 0.2714, 0, 0.1205], ["Si", "4i", 0.3576, 0, 0.9352], ["Si", "4i", 0.4943, 0, 0.6231]], "relaxed_in": "r²SCAN", "starting_structure": "a calculated one from the Materials Project"}, "values": {"mean_charges_e": {"Y": 1.58, "Rh": -1.27, "Si": -0.94}, "charges_of_unlike_sites_e": {"Y1": 1.63, "Y2": 1.53, "Si1": -0.36, "Si2": -1.53}, "mean_basin_volumes_Å3": {"Y": 16.1, "Rh": 21.6, "Si": 22.2}}, "ground_state": {"method": "r²SCAN", "program": "our DFT code", "energy_above_hull_meV_per_atom": 0, "magnetic_order": "ferromagnetic"}, "run_times": {"this_property": ["Our DFT code, r²SCAN single point with Bader charges (10 atoms, 576 k-points, spin-polarised): 76 s on 16 vCPUs (AMD EPYC)."]}}